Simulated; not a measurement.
{"formula": "Ti3FeCu2Al3", "space_group": "P-62m", "property": "magnetic ground state among collinear orders", "method": {"name": "r²SCAN", "program": "dft", "known_error": "On metals of V to Ni other than oxides and halides in our tests, it told rightly whether a magnet has a net moment or is an antiferromagnet in 82 of 96, made strong magnets' net moments 14% too large on average, and gave moments to 13 of 22 that have no magnetic order. Its competing phases and elements may have used any of our builds. Put on one zero, their energies agreed within 0.13 meV per atom in nine of ten, but about one magnetic run in fifty ended in another state."}, "notes": ["r²SCAN puts the magnetic metals Cr, Fe and Co too low in energy beside many of their compounds, so one that has been made can seem unstable, most of all where that element is among its competing phases."], "structure": {"cell": {"a": 7.155, "c": 2.923}, "sites": [["Ti", "3f", 0.2635, 0, 0], ["Fe", "1b", 0, 0, 0.5], ["Cu", "2c", "1/3", "2/3", 0], ["Al", "3g", 0.6097, 0, 0.5]], "relaxed_in": "r²SCAN", "starting_structure": "a calculated one from the Alexandria database"}, "values": {"magnetic_order": "none", "kind_of_order_is_decided_in_this_method": true, "net_moment_μB_per_formula_unit": 0.0}, "ground_state": {"method": "r²SCAN", "program": "dft", "energy_above_hull_meV_per_atom": 104}, "notes_on_the_results": {"notes": ["No lower state came from starting with parallel or opposed spins."]}}